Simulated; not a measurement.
{"formula": "C14H14IN3O3S", "space_group": "P-1", "property": "band gap", "method": {"name": "HSE06, without phonons or spin–orbit coupling, but for the values that name the coupling", "program": "dft", "known_error": ""}, "notes": ["The change that spin–orbit coupling makes to the gap is from HSE06 made self-consistent with it.", "Coordinates of k are in the reciprocal axes of the conventional cell."], "values": {"band_gap_eV": 3.6, "gap_type": "direct", "valence_top_at": "zone-boundary point k = (0.5, 0, 0)", "conduction_bottom_at": "zone-boundary point k = (0.5, 0, 0)", "least_direct_gap_eV": 3.6, "band_gap_with_spin_orbit_eV": 3.6, "least_direct_gap_with_spin_orbit_eV": 3.6}, "structure": {"cell": {"a": 7.672, "b": 7.934, "c": 12.562, "alpha": 77.8, "beta": 88.14, "gamma": 84.48}, "sites": [["C", "2i", 0.0272, 0.4159, 0.3072], ["C", "2i", 0.0565, 0.2808, 0.3971], ["C", "2i", 0.0963, 0.7244, 0.2145], ["C", "2i", 0.1066, 0.5667, 0.3037], ["C", "2i", 0.1627, 0.2973, 0.4817], ["C", "2i", 0.2119, 0.581, 0.3884], ["C", "2i", 0.2222, 0.4825, 0.0115], ["C", "2i", 0.2322, 0.6381, 0.9404], ["C", "2i", 0.2423, 0.4489, 0.479], ["C", "2i", 0.2495, 0.9543, 0.7871], ["C", "2i", 0.332, 0.6452, 0.8429], ["C", "2i", 0.3956, 0.3354, 0.9002], ["C", "2i", 0.4143, 0.4855, 0.8251], ["C", "2i", 0.4443, 0.795, 0.6695], ["H", "2i", -0.002, 0.1606, 0.4022], ["H", "2i", 0.0544, 0.5946, 0.7594], ["H", "2i", 0.109, 0.9558, 0.7734], ["H", "2i", 0.1456, 0.4749, 0.0859], ["H", "2i", 0.1611, 0.7511, 0.9614], ["H", "2i", 0.185, 0.1896, 0.5505], ["H", "2i", 0.3021, 0.0626, 0.7319], ["H", "2i", 0.2659, 0.971, 0.8701], ["H", "2i", 0.3254, 0.4595, 0.5449], ["H", "2i", 0.3885, 0.7165, 0.6196], ["H", "2i", 0.4424, 0.927, 0.6228], ["H", "2i", 0.456, 0.2121, 0.8871], ["H", "2i", 0.4192, 0.2542, 0.3131], ["H", "2i", 0.4889, 0.4773, 0.7517], ["O", "2i", 0.0087, 0.7438, 0.1327], ["O", "2i", 0.2233, 0.8958, 0.4289], ["O", "2i", 0.4823, 0.769, 0.3448], ["N", "2i", 0.2005, 0.8442, 0.2366], ["N", "2i", 0.3028, 0.333, 0.9931], ["N", "2i", 0.3443, 0.7943, 0.7698], ["S", "2i", 0.2935, 0.7865, 0.3565], ["I", "2i", 0.2559, 0.09, 0.1118]], "relaxed_in": "r²SCAN+rVV10", "starting_structure": "a measured one from the Crystallography Open Database"}, "ground_state": {"method": "r²SCAN+rVV10", "program": "dft", "energy_above_hull_meV_per_atom": 273, "band_gap_eV": 2.79, "band_gap_with_spin_orbit_eV": 2.78, "magnetic_order": "none"}, "notes_on_the_results": {"notes": ["The conduction bands are as low at the zone-boundary point k = (0.5, 0, 0.5), to within 0.01 eV."]}, "run_times": {"this_property": ["HSE06 single point with band energies, 2 runs (72 atoms): 28 s (9 k-points, bands at 2 k-points) and 31 s (12 k-points, bands at 6 k-points) on 32 vCPUs.", "HSE06+SOC single point with band energies (72 atoms, 9 k-points, bands at 2 k-points): 3.4 min on 32 vCPUs (Intel Xeon).", "Together these used 2.3 vCPU-hours."]}}